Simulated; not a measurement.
{"formula": "HgCdO2", "space_group": "R-3m", "property": "point defect", "of": {"defect": "Hg on Cd's site"}, "method": {"name": "DD-RSH-CAM supercell at one k-point, with the atoms held where r²SCAN left them after a search in PBEsol, and corrected for its size", "program": "VASP 6.6.1, with our DFT code for the band gap and the permittivities, and pydefect 0.10.1 for the correction"}, "notes": ["Charges from +2 to −2 were calculated, in a supercell of 48 atoms whose images lie 9.6 Å apart. There, at one mean-value k-point, away from Γ, VASP relaxed 16 defect structures with PBEsol, and then, with r²SCAN, the best at each charge that the defect held. A relaxation stops, often at its first step in the second functional, once it is predicted to gain under 4 meV more in the first or 8 meV in the second, and that gain is counted. One that runs out of steps may have up to 50 meV left. The size correction (after Kumagai and Oba) uses a static permittivity of 7.4 to 10.5 by axis.", "An electron that might trap itself beside it wasn't sought. Only the nearest neighbours are listed, so longer bonds may be left out.", "In our tests on nine oxides of Zn, Cd or main-group metals, DD-RSH-CAM's gap was always wider than the measured one, by 0.7 eV on average. So this gap may be too wide, and levels may lie nearer one edge or both than is given.", "The remaining notes are on the crystal's structure and ground state.", "The gap of an oxide of Zn, Cd, In or tetravalent Sn in r²SCAN is often half the real one."], "structure": {"cell": {"a": 3.49, "c": 18.682}, "sites": [["Hg", "3a", 0, 0, 0], ["Cd", "3b", 0, 0, 0.5], ["O", "6c", 0, 0, 0.1057]], "relaxed_in": "r²SCAN", "starting_structure": "a calculated one from the Materials Project"}, "values": {"host_band_gap_eV": 2.85, "stable_charges": [1, 0], "transition_levels": [{"charges": "+1/0", "above_valence_band_eV": 0.83, "below_conduction_band_eV": 2.02}]}, "ground_state": {"method": "r²SCAN", "program": "our DFT code", "energy_above_hull_meV_per_atom": 0, "magnetic_order": "none"}, "notes_on_the_results": {"notes": ["VASP then ran DD-RSH-CAM on three of the defect's structures and on the perfect cell, with the atoms held. Those are the states that were stable in r²SCAN or might become so, and the hybrid hasn't tested any other charge. The valence-band top is the perfect cell's highest level, moved by r²SCAN's step from its k-point to the true top, and the gap of 2.9 eV is DD-RSH-CAM's by our DFT code. These values leave out spin–orbit coupling, which widens the ground state's gap by 0.04 eV. DD-RSH-CAM's share of exact exchange falls from 100% at short range to 20% at long range, which is the inverse of the crystal's electronic permittivity, and is half way between at 0.4 Å.", "As the Fermi level rises through the gap, the defect's charge goes from +1 to 0. (+1/0) lies 0.83 eV above the valence-band top and 2.02 eV below the conduction-band bottom. No negative state was found to be stable in the gap.", "Counting from the valence-band top, the study from r²SCAN's energies, in HSE06's gap of 1.9 eV, has (+1/0) at 0.34 eV. That puts (+1/0) 1.58 eV below HSE06's conduction-band bottom. That study's energy at a charge of +1 isn't plain r²SCAN's, whose self-interaction tends to spread a carrier. The trapped hole's energy is taken from its orbital, as calculated in the same structure without that carrier.", "At a charge of 0, it has 6 O at 2.37 Å, where Cd had 6 O at 2.31 Å. At a charge of +1, with one unpaired electron and 79% of the atoms' spin on four O, it has 6 O at 2.23 to 2.45 Å, where Cd had 6 O at 2.31 Å.", "With self-interaction taken out, the study in r²SCAN traps a hole 0.34 eV from the valence-band top, at a charge of +1. Methods can differ by half an eV or more on such a carrier, even on one structure."], "on_the_method": {"known_error": "This sort of defect wasn't checked systematically, but donors' levels deeper than 0.1 eV were 0.4 eV from measured ones on average, and anion vacancies' 0.2 eV."}}, "run_times": {"this_property": ["Our DFT code, r²SCAN DFPT permittivity and Born charges with their ground state (4 atoms, 432 k-points, 1,372-point k-mesh for the density and further k-points of its own for the field's response): 2.4 min on 4 vCPUs (AMD EPYC).", "Our DFT code, RPA@r²SCAN dielectric matrix at one q-point with its ground state (4 atoms, 16 k-points, 590 empty bands, 150 eV screening cutoff): 9 s on 4 vCPUs (Intel Xeon).", "Our DFT code, DD-RSH-CAM single point (4 atoms, 256 k-points): 14 s on 16 vCPUs (AMD EPYC).", "Our DFT code, HSE06 single point (4 atoms, 256 k-points): 15 s on 16 vCPUs (AMD EPYC).", "Our DFT code, r²SCAN single point with band energies (4 atoms, 432 k-points, bands at 4 k-points): 5 s on 4 vCPUs (AMD EPYC).", "Our DFT code, r²SCAN DFPT Γ-point phonons, permittivity and Born charges with their ground state (4 atoms, 432 k-points, 1,372-point k-mesh for the density and further k-points of its own for the field's response): 41 s on 16 vCPUs (AMD EPYC).", "pydefect, finite-size charge corrections, 20 runs: 2 to 5 s each on 4 vCPUs (AMD EPYC), summing to 49 s.", "Its runs, timed or not, include those on the perfect crystal, and the semilocal search for the defect's structures."]}}